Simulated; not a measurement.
{"formula": "SrNi(CN)4·5H2O", "space_group": "C2/m", "property": "phonon spectrum", "method": {"name": "harmonic phonons by finite displacements in r²SCAN+rVV10", "program": "The DFT code for the forces and phonopy 4.13 for the interpolation, with our own scripts for the force constants and sums", "known_error": "In our tests of r²SCAN on insulators without moments, the highest optical frequency at Γ, without any longitudinal shift, was typically 1.3% from the measured one (91 crystals) and the entropy at 298 K 1.2% (62), with nine in ten within about 6 and 4%, but one soft polar mode was 30% too low."}, "notes": ["The force constants are from frozen waves at 6 distinct wavevectors, on a superlattice that is at least 13 Å across.", "The LO–TO splitting is from Born charges and ε∞ found by perturbation theory with r²SCAN.", "The sums over the modes are given whether or not the crystal survives to each temperature, and leave out anharmonicity and thermal expansion.", "An instability between the calculated wavevectors could be missed, as could a weak one to a uniform strain.", "The Debye temperature is that of a Debye spectrum with the same mean frequency, and can lie far from the usual one, which rests on the sound waves.", "The dispersion's lines are in the reciprocal axes of the conventional cell, and run from Γ up to the wave that doubles the primitive cell. A point with * is interpolated, which is least sure for the lowest branches, and can make a real mode imaginary. At ζ = 0 the longitudinal modes have their shift for that direction. Only the lowest and the highest modes are listed, and … stands for the rest.", "Wavevectors q are in the reciprocal axes of the conventional cell. After ≡ comes the shortest equivalent one.", "The remaining notes are on the crystal's structure and ground state.", "The gap in r²SCAN+rVV10 is typically 20 to 30% too narrow, by our tests."], "caution": "Some of these results are doubtful; see the notes after them.", "values": {"has_imaginary_modes": null, "highest_frequency_cm-1": 3783, "optical_frequencies_at_gamma_cm-1": [33, 43, 47, 48, 63, 67, 67, 69, 78, 82, 88, 88, 92, 99, 102, 109, 109, 115, 121, 123, 125, 126, 130, 132, 134, 141, 145, 148, 151, 154, 154, 157, 159, 175, 183, 185, 185, 186, 200, 200, 210, 216, 220, 220, 233, 237, 246, 247, 248, 249, 257, 265, 268, 272, 277, 279, 283, 299, 315, 315, 324, 325, 342, 348, 352, 414, 415, 416, 426, 428, 437, 449, 449, 450, 455, 457, 457, 462, 468, 469, 472, 476, 485, 487, 490, 493, 500, 521, 526, 557, 561, 564, 570, 573, 574, 578, 582, 612, 624, 642, 695, 697, 735, 739, 763, 789, 806, 814, 830, 1602, 1625, 1631, 1632, 1634, 1637, 1638, 1638, 1643, 1694, 2167, 2171, 2175, 2186, 2191, 2192, 2210, 2220, 3377, 3385, 3386, 3388, 3416, 3420, 3491, 3508, 3603, 3603, 3611, 3614, 3716, 3717, 3723, 3725, 3776, 3778, 3778, 3782], "frequencies_at_zone_boundary_cm-1": {"q = (1/2, 1/2, 0)": [13, 37, 44, 48, 50, 58, 61, 66, 68, 72, 73, 77, 83, 84, 89, 91, 94, 101, 108, 113, 115, 117, 120, 126, 128, 129, 133, 136, 143, 145, 148, 151, 155, 158, 163, 168, 175, 179, 180, 190, 196, 197, 202, 203, 211, 214, 219, 231, 236, 237, 248, 251, 253, 258, 261, 269, 271, 282, 285, 290, 292, 310, 315, 325, 332, 349, 350, 355, 414, 416, 417, 426, 430, 432, 448, 449, 451, 458, 458, 461, 462, 465, 469, 471, 481, 487, 489, 492, 501, 504, 523, 526, 557, 558, 565, 571, 573, 576, 578, 582, 614, 631, 632, 698, 707, 738, 754, 754, 788, 794, 823, 832, 1602, 1628, 1629, 1632, 1633, 1636, 1637, 1642, 1643, 1693, 2167, 2174, 2179, 2186, 2191, 2194, 2210, 2220, 3379, 3383, 3386, 3394, 3417, 3425, 3488, 3528, 3603, 3603, 3614, 3615, 3715, 3719, 3725, 3729, 3777, 3778, 3780, 3782], "q = (0, 0, 1/2)": [26, 30, 38, 41, 52, 60, 61, 61, 62, 64, 73, 73, 79, 89, 90, 90, 100, 101, 108, 111, 116, 121, 123, 124, 130, 136, 137, 141, 142, 144, 146, 149, 153, 156, 170, 174, 174, 176, 183, 185, 189, 191, 202, 206, 215, 223, 232, 237, 239, 242, 249, 249, 249, 254, 263, 265, 267, 279, 281, 287, 306, 311, 319, 321, 331, 337, 348, 351, 416, 418, 419, 425, 435, 441, 449, 450, 452, 456, 459, 459, 462, 463, 466, 471, 472, 479, 479, 490, 498, 501, 521, 525, 539, 558, 566, 573, 575, 578, 582, 609, 627, 640, 652, 688, 694, 743, 748, 764, 787, 805, 808, 823, 1605, 1624, 1628, 1632, 1635, 1635, 1639, 1641, 1643, 1690, 2168, 2169, 2175, 2188, 2189, 2192, 2211, 2218, 3378, 3383, 3385, 3405, 3416, 3418, 3488, 3510, 3605, 3608, 3608, 3608, 3716, 3717, 3725, 3725, 3777, 3778, 3779, 3780], "q = (1, 0, 0) ≡ (0, 1, 0)": [30, 36, 38, 43, 48, 48, 55, 64, 64, 69, 70, 78, 88, 90, 95, 96, 96, 104, 106, 111, 117, 119, 122, 124, 133, 133, 135, 136, 140, 144, 147, 148, 151, 153, 154, 157, 166, 187, 188, 188, 194, 200, 201, 208, 212, 213, 214, 228, 235, 240, 244, 248, 259, 261, 266, 270, 275, 278, 280, 292, 307, 315, 315, 323, 325, 345, 351, 353, 414, 418, 424, 425, 426, 432, 447, 448, 452, 456, 458, 462, 462, 466, 468, 470, 472, 490, 492, 493, 513, 516, 524, 524, 548, 564, 564, 571, 572, 577, 580, 582, 618, 627, 638, 699, 700, 734, 744, 774, 782, 788, 813, 841, 1602, 1626, 1629, 1632, 1633, 1635, 1637, 1640, 1648, 1694, 2167, 2172, 2177, 2186, 2195, 2195, 2211, 2220, 3378, 3382, 3386, 3391, 3413, 3434, 3490, 3509, 3602, 3604, 3609, 3625, 3715, 3719, 3724, 3732, 3776, 3778, 3780, 3783], "q = (1, 0, 1/2) ≡ (0, 1, 1/2)": [37, 40, 50, 52, 58, 59, 59, 62, 64, 70, 73, 80, 84, 86, 87, 94, 96, 102, 115, 119, 120, 122, 124, 126, 128, 130, 133, 134, 137, 143, 147, 149, 157, 159, 168, 171, 174, 175, 181, 188, 192, 196, 198, 199, 204, 225, 225, 226, 228, 237, 248, 255, 255, 259, 260, 262, 270, 278, 286, 295, 305, 309, 320, 320, 333, 337, 351, 352, 419, 421, 422, 425, 430, 437, 446, 449, 454, 454, 455, 458, 463, 465, 470, 471, 474, 482, 490, 490, 493, 496, 524, 525, 533, 562, 565, 571, 574, 582, 592, 604, 626, 643, 649, 688, 700, 744, 744, 771, 779, 787, 808, 833, 1605, 1625, 1629, 1631, 1632, 1635, 1636, 1639, 1648, 1690, 2169, 2169, 2177, 2190, 2190, 2193, 2210, 2217, 3380, 3383, 3385, 3398, 3411, 3428, 3487, 3510, 3605, 3606, 3610, 3611, 3715, 3718, 3725, 3728, 3777, 3778, 3779, 3782], "q = (1/2, 1/2, 1/2)": [42, 43, 50, 52, 57, 60, 61, 67, 68, 70, 74, 77, 79, 88, 94, 95, 96, 103, 110, 115, 117, 118, 120, 125, 128, 135, 137, 139, 143, 145, 146, 151, 155, 156, 162, 170, 172, 175, 183, 183, 193, 193, 196, 199, 210, 228, 228, 232, 232, 235, 248, 251, 255, 256, 264, 267, 271, 272, 286, 286, 291, 313, 321, 321, 336, 347, 350, 352, 417, 417, 418, 425, 436, 437, 447, 450, 451, 455, 459, 459, 462, 464, 464, 469, 471, 479, 480, 489, 502, 503, 523, 524, 540, 552, 565, 572, 575, 582, 591, 600, 626, 644, 653, 688, 697, 743, 756, 756, 787, 788, 816, 826, 1604, 1625, 1626, 1632, 1633, 1636, 1637, 1642, 1644, 1690, 2170, 2172, 2176, 2188, 2189, 2192, 2210, 2217, 3379, 3381, 3386, 3400, 3414, 3424, 3484, 3518, 3606, 3607, 3608, 3608, 3716, 3717, 3724, 3727, 3777, 3778, 3779, 3781]}, "dispersion_cm-1": {"(ζ, 0, 0)": {"ζ = 0": [0, 0, 0, 33, 43, 47, 48, 63, 67, 69, 76, 78, 82, 88, 88, 93, 99, "…", 3728, 3778, 3778, 3779, 3782], "ζ = 1/2*": [19, 26, 38, 45, 48, 55, 60, 62, 65, 68, 74, 84, 84, 86, 88, "…", 3730, 3777, 3779, 3780, 3782], "ζ = 1": [30, 36, 38, 43, 48, 48, 55, 64, 64, 69, 70, 78, 88, 90, 95, "…", 3732, 3776, 3778, 3780, 3783]}, "(0, ζ, 0)": {"ζ = 0": [0, 0, 0, 33, 43, 47, 48, 63, 67, 67, 69, 78, 84, 88, 88, 92, 99, "…", 3725, 3776, 3778, 3782, 3782], "ζ = 1/2*": [14, 21, 38, 41, 56, 56, 61, 63, 68, 71, 75, 75, 80, 80, 90, 91, "…", 3729, 3776, 3778, 3781, 3783], "ζ = 1": [30, 36, 38, 43, 48, 48, 55, 64, 64, 69, 70, 78, 88, 90, 95, "…", 3732, 3776, 3778, 3780, 3783]}, "(0, 0, ζ)": {"ζ = 0": [0, 0, 0, 33, 43, 47, 48, 64, 67, 67, 70, 78, 82, 88, 88, 92, 99, "…", 3725, 3777, 3778, 3778, 3782], "ζ = 1/4*": [14, 15, 41, 44, 46, 47, 50, 64, 66, 66, 68, 75, 81, 86, 90, "…", 3725, 3725, 3778, 3778, 3779, 3781], "ζ = 1/2": [26, 30, 38, 41, 52, 60, 61, 61, 62, 64, 73, 73, 79, 89, 90, "…", 3725, 3777, 3778, 3779, 3780]}}, "density_of_states": {"bin_width_cm-1": 200, "percent_of_modes": [29, 17, 21, 7, 1, 0, 0, 0, 7, 0, 4, 1, 0, 0, 0, 0, 2, 3, 8]}, "mean_frequency_cm-1": 947, "mean_frequency_by_element_cm-1": {"Sr": 124, "Ni": 261, "C": 711, "O": 363, "N": 519, "H": 1655}, "debye_temperature_of_the_mean_frequency_K": 1816, "widest_gap_cm-1": 1156, "branch_groups": [{"branches": 68, "range_cm-1": [0, 355], "kinetic_energy_percent": {"O": 39, "N": 23, "C": 13, "H": 11}}, {"branches": 35, "range_cm-1": [414, 655], "kinetic_energy_percent": {"H": 45, "C": 31, "N": 14}}, {"branches": 2, "range_cm-1": [688, 708], "kinetic_energy_percent": {"H": 93}}, {"branches": 7, "range_cm-1": [734, 841], "kinetic_energy_percent": {"H": 96}}, {"branches": 1, "range_cm-1": [1602, 1605], "kinetic_energy_percent": {"H": 93}}, {"branches": 8, "range_cm-1": [1624, 1648], "kinetic_energy_percent": {"H": 93}}, {"branches": 1, "range_cm-1": [1690, 1694], "kinetic_energy_percent": {"H": 94}}, {"branches": 6, "range_cm-1": [2167, 2197], "kinetic_energy_percent": {"C": 56, "N": 44}}, {"branches": 1, "range_cm-1": [2210, 2211], "kinetic_energy_percent": {"C": 57, "N": 43}}, {"branches": 1, "range_cm-1": [2217, 2221], "kinetic_energy_percent": {"C": 57, "N": 43}}, {"branches": 6, "range_cm-1": [3377, 3434], "kinetic_energy_percent": {"H": 94}}, {"branches": 1, "range_cm-1": [3484, 3491], "kinetic_energy_percent": {"H": 95}}, {"branches": 1, "range_cm-1": [3508, 3533], "kinetic_energy_percent": {"H": 93}}, {"branches": 4, "range_cm-1": [3602, 3625], "kinetic_energy_percent": {"H": 95}}, {"branches": 4, "range_cm-1": [3715, 3732], "kinetic_energy_percent": {"H": 94}}, {"branches": 4, "range_cm-1": [3776, 3783], "kinetic_energy_percent": {"H": 94}}], "zero_point_energy_meV_per_atom": 176.1, "vibrational_free_energy_meV_per_atom": {"50 K": 176, "100 K": 174, "200 K": 164, "298 K": 149, "600 K": 74, "1000 K": -69}, "vibrational_entropy_J_per_K_mol_atoms": {"50 K": 2.0, "100 K": 5.6, "200 K": 12.3, "298 K": 17.7, "600 K": 29.2, "1000 K": 39.1}, "isochoric_heat_capacity_J_per_K_mol_atoms": {"50 K": 3.4, "100 K": 7.2, "200 K": 12.1, "298 K": 14.8, "600 K": 18.2, "1000 K": 20.4}, "isochoric_specific_heat_at_298_K_J_per_g_K": 1.08, "mean_on_site_force_constant_N_per_m": {"Sr": 118, "Ni": 415, "C": 729, "O": 569, "N": 633, "H": 275}, "rms_displacement_along_one_axis_at_298_K_Å": null, "rms_displacement_along_one_axis_at_0_K_Å": null, "rms_displacement_by_axis_at_298_K_Å": null}, "structure": {"cell": {"a": 10.313, "b": 15.148, "c": 6.834, "beta": 97.14}, "sites": [["Sr", "4g", 0, 0.3716, 0], ["Ni", "2a", 0, 0, 0], ["Ni", "2c", 0, 0, 0.5], ["C", "4g", 0, 0.1208, 0], ["C", "4h", 0, 0.121, 0.5], ["C", "4i", 0.173, 0, 0.4742], ["C", "4i", 0.1732, 0, 0.9655], ["O", "4i", 0.4934, 0, 0.2514], ["O", "8j", 0.1534, 0.3193, 0.3156], ["O", "8j", 0.188, 0.3232, 0.8021], ["N", "4g", 0, 0.1975, 0], ["N", "4h", 0, 0.1978, 0.5], ["N", "4i", 0.2845, 0, 0.9508], ["N", "4i", 0.2849, 0, 0.4653], ["H", "4i", 0.4165, 0, 0.3229], ["H", "4i", 0.4297, 0, 0.6496], ["H", "8j", 0.1024, 0.2789, 0.3889], ["H", "8j", 0.1902, 0.3619, 0.4124], ["H", "8j", 0.2157, 0.2641, 0.7694], ["H", "8j", 0.2693, 0.3534, 0.8428]], "relaxed_in": "r²SCAN+rVV10", "starting_structure": "a measured one from the Crystallography Open Database"}, "ground_state": {"method": "r²SCAN+rVV10", "program": "dft", "energy_above_hull_meV_per_atom": 178, "magnetic_order": "none"}, "notes_on_the_results": {"notes": ["The mode of 13 cm⁻¹ at q = (1/2, 1/2, 0) is within the calculation's noise of zero, and so might be imaginary.", "The optical frequencies at Γ are without the shift of the longitudinal modes, which takes none above the highest.", "The zone's boundary is listed only where a wave doubles the cell. The softest mode there has 36% of its kinetic energy on Sr, 28% on O and 24% on N, and moves the atoms mostly along c. H moves furthest.", "A mode at Γ or on the zone's boundary is too soft, beside the calculation's noise, to be sure of its frequency or that it's real, so the displacements are unsettled and may be far off, and the sums at 50 to 200 K are less sure than the rest.", "The remaining notes are on the crystal's structure and ground state.", "Its volume ends 5% smaller than in the measured structure from which it began. The calculation leaves out thermal and zero-point expansion."]}, "run_times": {"this_property": ["r²SCAN+rVV10 single point, 379 runs: from 12 s (50 atoms, 48 k-points) to 1.8 min (100 atoms, 24 k-points) on 16 vCPUs, summing to 4.2 h.", "r²SCAN DFPT permittivity and Born charges with their ground state (50 atoms, 30 k-points, further k-points of its own for the field's response): 4.2 min on 16 vCPUs (Intel Xeon).", "phonopy, phonon spectrum and thermal properties from given force constants (50 atoms): 62 s on 4 vCPUs (Intel Xeon).", "phonopy, phonon density of states from given force constants (50 atoms): 15 s on 4 vCPUs (Intel Xeon).", "phonopy, phonon dispersion from given force constants (50 atoms): 4 s on 4 vCPUs (Intel Xeon).", "Together these used 69 vCPU-hours."]}}